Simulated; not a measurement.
{"title": "SnH₄(g) + H* → SnH₃* + H₂(g), at a surface Si atom on H-covered Si(110)", "sort": "exchange with a surface group", "process": "epitaxy on Si from the vapour, or its doping, pretreatment or contamination", "equation": "SnH₄(g) + H* → SnH₃* + H₂(g)", "surface": "H-covered Si(110): unreconstructed. Each dangling bond bears H. The site is a surface Si atom. In the equation, * marks a group on the surface.", "molecules": ["stannane"], "series": [{"series": "exchange with a surface group, as the reaction changes (crystal: Si; face: (110); cover of the other sites: H; at a surface Si atom)", "what_changes": "the reaction", "here": "SnH₄(g) + H* → SnH₃* + H₂(g)"}, {"series": "exchange with a surface group, as the face changes (reaction: SnH₄(g) + H* → SnH₃* + H₂(g); crystal: Si; cover of the other sites: H)", "what_changes": "the face", "here": "(110), at a surface Si atom"}, {"series": "exchange with a surface group, as the crystal changes (reaction: SnH₄(g) + H* → SnH₃* + H₂(g); face: (110); cover of the other sites: H)", "what_changes": "the crystal", "here": "Si, at a surface Si atom"}], "method": {"slab": "The slab has 5 atomic layers, and was built at the bulk's r²SCAN+rVV10 lattice constants. Its lowest layer is held, as is the underside's ending of H. The top's reconstruction and cover were chosen, and weren't tested against others. For this record DFT relaxed all but the 24 held atoms of the slab's 84 (Si₆₀H₂₄), in a periodic cell of 11.53 by 10.87 Å at 90° (1.25 nm²) that is 27.5 Å high.", "dft": "Plane-wave PAW DFT in our DFT code, with a cutoff of 510 eV (around which the plane waves fade out), a 2×2 mesh of k-points shifted from Γ by 0.5 and 0.5 of a step, Gaussian smearing of 0.02 eV and a dipole correction. Each gas is one molecule in a box, at the same cutoff. Structures were converged on r²SCAN+rVV10's own forces, to 0.03 eV/Å unless a doubt says otherwise, by our optimiser, in which a learned potential only chooses the next point. Each energy is then a single point with a search for lower electronic states, magnetic ones included. The values in HSE06-D3(BJ), rev-vdW-DF2, RPBE and ωB97M-V are such single points on r²SCAN+rVV10's structures, and not those methods' own minima or saddles. RPBE has no dispersion term, so can put a state that dispersion binds, as it does a large adsorbed molecule, far too high.", "search": "Paths were searched with the potential PET-MAD (PET-MAD-S 1.6, learned from r²SCAN without spin), with D3(BJ) added. From 2 choices of reacting atoms it relaxed 112 poses with the bonds half made, tried to climb from 17 of them to saddles, and drove the bonds from 10 other starts, and found 10 paths, repeats included. The choices were of these sorts: the two bonds swap partners; the molecule's Sn atom gives one of its own H atoms to the leaving group, and takes the surface's. 3 of the lowest paths were then tried in DFT. The record gives one that runs downhill from the gas if there is one, and otherwise the lowest, preferring those without side reactions. Each saddle has a negative curvature in DFT, and was followed down on both sides. A lower path, or another reaction altogether, may exist. Any barrier between the gas and the path's start wasn't searched for in DFT.", "clusters": "A value “on a cluster” is the slab's in ωB97M-V, plus the named method's less ωB97M-V's on H14Si4Sn, which is cut from each structure around the reacting atoms, with H on its 7 cut bonds. A gas is its own cluster. Those runs are our DFT code's, all-electron and scalar-relativistic, with the functionals in x2c-TZVPPall with added diffuse functions, and with no counterpoise correction. CCSD(T) is on restricted Hartree–Fock orbitals, with a frozen core and frozen natural orbitals, in x2c-TZVPPall, and MP2 adds the step to x2c-QZVPPall with diffuse functions, without extrapolating. Whatever the cluster leaves out, such as most of a molecule's binding by dispersion, stays the hybrid's. As a test of the cut, the change from r²SCAN+rVV10 to ωB97M-V in the barrier differs by 0.00 eV between cluster and slab, or 0% of that value.", "zero_point_terms": "They are harmonic, from the vibrations of 12 atoms at and around the reacting bonds, with all the others held. Each is for r²SCAN+rVV10's own states, and needn't suit a method whose value is between others.", "warnings": "The optimiser's points go through the program's interface for dynamics, which can warn of a trajectory's energy whenever the search jumps to an unrelated structure. A real change of electronic state at a given structure shows against its single point, and is then listed as a doubt."}, "known_errors": ["This sort of step hasn't been checked against measurements. Where 17 of our saddles' energies from the gas were set against experiments, mostly for small molecules on silicon and metals, r²SCAN+rVV10 was off by 0.38 eV on average (70% of their mean size), and too low in 16. On the same structures the error was 0.30 eV (55%) in rev-vdW-DF2, 0.28 eV (51%) in RPBE.", "In 94 random steps of this kind, a second search with two to four times the tries found a path more than 0.1 eV lower, or one with no barrier, in 6, where barriers averaged 1.0 eV. Six slower ones hadn't ended, and neither search can find a mechanism that wasn't among its routes.", "On our structures, mostly of non-metals, VASP's single points repeated 133 of r²SCAN+rVV10's barriers to 0.008 eV on average (1% of their mean size), and 159 reaction energies to 0.012 eV (1%). A finer k-mesh moved such values by under 0.01 eV on average (under 1%), and by 0.17 eV at most.", "Energies are electronic ones, extrapolated to no smearing, with no zero-point, thermal or entropy terms and no spin–orbit coupling. They hold for this slab and coverage, and the slab's size wasn't varied for this case."], "reacting_bonds": {"site_and_mechanism": "the molecule's Sn atom gives one of its own H atoms to the leaving group, and takes the surface's", "bonds_to_form": ["Sn85–Si5", "Sn85–H83", "H87–H86"], "bonds_to_break": ["Sn85–H86", "Sn85–H87", "Si5–H83"]}, "outcome": "Three saddles were found on the path.", "values": [{"quantity": "barrier", "definition": "The energy of saddle 1 less that of the path's start. It's the path's largest rise from a minimum to a later saddle.", "eV": {"r²SCAN+rVV10": 1.99, "CCSD(T) on a cluster": 2.1, "HSE06-D3(BJ)": 2.08, "rev-vdW-DF2": 1.84, "RPBE": 1.91, "ωB97M-V": 2.22}, "agreement": "The slab's 4 methods with dispersion span 0.38 eV, or 19% of r²SCAN+rVV10's value.", "zero_point_term_to_add_eV": {"r²SCAN+rVV10": -0.09}}, {"quantity": "saddle's energy from the gas", "definition": "The energy of saddle 1 less that of the reactants apart. It's negative where the saddle lies below the gas's level.", "eV": {"r²SCAN+rVV10": 1.81, "CCSD(T) on a cluster": 1.88, "HSE06-D3(BJ)": 1.82, "rev-vdW-DF2": 1.66, "RPBE": 2.0, "ωB97M-V": 1.99}, "agreement": "The slab's 4 methods with dispersion agree on the sign, and span 0.33 eV, or 18% of r²SCAN+rVV10's value. RPBE, without dispersion, has the same sign as r²SCAN+rVV10.", "zero_point_term_to_add_eV": {"r²SCAN+rVV10": -0.07}}, {"quantity": "reverse barrier", "definition": "The energy of saddle 1 less that of the path's end. It's the largest such rise on the way back from the path's end.", "eV": {"r²SCAN+rVV10": 2.27, "CCSD(T) on a cluster": 2.38, "HSE06-D3(BJ)": 2.43, "rev-vdW-DF2": 2.14, "RPBE": 2.05, "ωB97M-V": 2.44}, "agreement": "The slab's 4 methods with dispersion span 0.30 eV, or 13% of r²SCAN+rVV10's value.", "zero_point_term_to_add_eV": {"r²SCAN+rVV10": -0.02}}, {"quantity": "largest rise", "definition": "Each method's own largest rise from one state to a later one, between the reactants and the products, among the states that it calculated. In r²SCAN+rVV10 it's from the path's start to saddle 1.", "eV": {"r²SCAN+rVV10": 1.99, "CCSD(T) on a cluster": 2.1, "HSE06-D3(BJ)": 2.08, "rev-vdW-DF2": 1.84, "RPBE": 2.0, "ωB97M-V": 2.22}, "agreement": "The slab's 4 methods with dispersion span 0.38 eV, or 19% of r²SCAN+rVV10's value.", "zero_point_term_to_add_eV": {"r²SCAN+rVV10": -0.09}}, {"quantity": "adsorption energy", "definition": "The energy of the path's start less that of the reactants apart. It's negative where the gas binds, before it reacts. Only places near the reacting sites were searched.", "eV": {"r²SCAN+rVV10": -0.17, "CCSD(T) on a cluster": -0.22, "HSE06-D3(BJ)": -0.26, "rev-vdW-DF2": -0.18, "RPBE": 0.1, "ωB97M-V": -0.23}, "agreement": "The slab's 4 methods with dispersion agree on the sign, and span 0.09 eV, or 53% of r²SCAN+rVV10's value. RPBE, without dispersion, has the opposite sign to r²SCAN+rVV10.", "zero_point_term_to_add_eV": {"r²SCAN+rVV10": 0.03}}, {"quantity": "reaction energy", "definition": "The energy of the products apart less that of the reactants apart. It's negative where the step releases energy. The surface after was relaxed from this path's end, and may not be in its lowest form.", "eV": {"r²SCAN+rVV10": -0.42, "CCSD(T) on a cluster": -0.45, "HSE06-D3(BJ)": -0.56, "rev-vdW-DF2": -0.43, "RPBE": -0.06, "ωB97M-V": -0.39}, "agreement": "The slab's 4 methods with dispersion agree on the sign, and span 0.17 eV, or 40% of r²SCAN+rVV10's value. RPBE, without dispersion, has the same sign as r²SCAN+rVV10.", "zero_point_term_to_add_eV": {"r²SCAN+rVV10": -0.08}}, {"quantity": "reaction energy before anything leaves", "definition": "The energy of the path's end less that of the reactants apart.", "eV": {"r²SCAN+rVV10": -0.45, "CCSD(T) on a cluster": -0.5, "HSE06-D3(BJ)": -0.61, "rev-vdW-DF2": -0.48, "RPBE": -0.05, "ωB97M-V": -0.44}, "agreement": "The slab's 4 methods with dispersion agree on the sign, and span 0.17 eV, or 38% of r²SCAN+rVV10's value. RPBE, without dispersion, has the same sign as r²SCAN+rVV10.", "zero_point_term_to_add_eV": {"r²SCAN+rVV10": -0.05}}, {"quantity": "desorption energy of what leaves", "definition": "The energy of the products apart less that of the path's end. It includes the surface's relaxation afterwards, and no barrier to it was searched for.", "eV": {"r²SCAN+rVV10": 0.03, "CCSD(T) on a cluster": 0.05, "HSE06-D3(BJ)": 0.06, "rev-vdW-DF2": 0.05, "RPBE": -0.01, "ωB97M-V": 0.05}, "agreement": "The slab's 4 methods with dispersion agree on the sign, and span 0.03 eV.", "zero_point_term_to_add_eV": {"r²SCAN+rVV10": -0.03}}], "rate_constants": {"about": "log₁₀ of rates in s⁻¹ over one saddle at one site, by harmonic transition-state theory. Each takes its method's energies, and r²SCAN+rVV10's quantum vibrations of the atoms that the zero-point terms cover, with those under 50 cm⁻¹ raised to that. The spread is that of the methods with dispersion. It isn't the whole error, since tunnelling, other paths, anharmonic motion and the other atoms' entropy are left out. None is given where a barrier is too low for the theory, or from a molecule that the method binds by under 3kT. They haven't been checked against measurements, and aren't rates of growth or etching.", "tables": [{"of": "From the gas over saddle 1. It's for a free site and an ideal gas at 1 Torr, and holds while adsorbed molecules mostly desorb again. None is given where they would mostly fill the site.", "rates": [{"celsius": 400, "log10_per_second": {"r²SCAN+rVV10": -9.4, "CCSD(T) on a cluster": -9.8, "HSE06-D3(BJ)": -9.4, "rev-vdW-DF2": -8.2, "RPBE": -10.8, "ωB97M-V": -10.7}, "spread_in_decades": 2.5}, {"celsius": 600, "log10_per_second": {"r²SCAN+rVV10": -6.1, "CCSD(T) on a cluster": -6.5, "HSE06-D3(BJ)": -6.1, "rev-vdW-DF2": -5.2, "RPBE": -7.2, "ωB97M-V": -7.1}, "spread_in_decades": 1.9}, {"celsius": 800, "log10_per_second": {"r²SCAN+rVV10": -4.0, "CCSD(T) on a cluster": -4.3, "HSE06-D3(BJ)": -4.0, "rev-vdW-DF2": -3.3, "RPBE": -4.9, "ωB97M-V": -4.8}, "spread_in_decades": 1.5}, {"celsius": 1000, "log10_per_second": {"r²SCAN+rVV10": -2.5, "CCSD(T) on a cluster": -2.8, "HSE06-D3(BJ)": -2.6, "rev-vdW-DF2": -1.9, "RPBE": -3.3, "ωB97M-V": -3.3}, "spread_in_decades": 1.4}]}, {"of": "From the path's start over saddle 1. The molecule can desorb instead, so this doesn't rank gases by how readily they react.", "rates": [{"celsius": 400, "log10_per_second": {"r²SCAN+rVV10": null, "CCSD(T) on a cluster": -1.9, "HSE06-D3(BJ)": -1.8, "rev-vdW-DF2": null, "RPBE": null, "ωB97M-V": -2.9}}, {"celsius": 600, "log10_per_second": {"r²SCAN+rVV10": null, "CCSD(T) on a cluster": null, "HSE06-D3(BJ)": 1.7, "rev-vdW-DF2": null, "RPBE": null, "ωB97M-V": null}}]}]}, "notes": ["Where two minima follow each other on the path, the saddle between them wasn't located. They can differ in conformation or in bonding."], "states": {"about": "All of these are r²SCAN+rVV10's, unless a key names another method. An atom's number is its place in the cell, and a bonded neighbour is any atom within about 1.3 times the sum of the covalent radii, which at a saddle can be a mere contact. Energies count from the surface before the step, with any arriving gas far away. An imaginary wavenumber is from DFT's curvature along a direction that the optimiser's model gave, so its size is a lower limit. Stiff vibrations are the harmonic ones above 1300 cm⁻¹, of the atoms around the reacting bonds alone. Bader's charges are left out where their basins were doubtful, and on a slab with covalent bonds between like atoms, where their signs can mislead. Löwdin's are on another scale, and are too positive by the electrons that their orbitals miss, as their mean shows. A slab's gap and edges are those of the whole thin slab at its k-points, surface states and underside included, so they aren't the material's own. Those points omit Γ, so they can overstate even the slab's gap, and serve only to compare states. Where a molecule has no bound empty level, its LUMO is a state of its box. The dipole is the whole cell's, and is positive where its positive end is on top.", "in_order": [{"state": "the surface before the step", "is": "a minimum", "lengths_Å": {"Si5–H83": 1.5}, "stiff_vibrations_per_cm": [2146, 2147, 2152], "bonded_neighbours_Å": {"Si5": "H83 1.50, Si2 2.34, Si3 2.34, Si17 2.35", "H83": "Si5 1.50"}, "loewdin_charges_e": {"Si5": 0.14, "H83": -0.05, "mean of all atoms": 0.04}, "gap_eV": {"r²SCAN+rVV10": 2.07, "HSE06-D3(BJ)": 2.5}, "band_edges_from_the_vacuum_eV": {"r²SCAN+rVV10": {"highest_filled": -5.29, "lowest_empty": -3.23}, "HSE06-D3(BJ)": {"highest_filled": -5.52, "lowest_empty": -3.02}}, "dipole_e_Å": 0.0}, {"state": "the arriving gas", "is": "a molecule of SnH₄", "lengths_Å": {"H87–H86": 2.78, "Sn85–H86": 1.7, "Sn85–H87": 1.71}, "stiff_vibrations_per_cm": [1944, 1950, 1950, 1950], "bonded_neighbours_Å": {"Sn85": "H86 1.70, H88 1.70, H89 1.71, H87 1.71", "H86": "Sn85 1.70", "H87": "Sn85 1.71"}, "loewdin_charges_e": {"Sn85": 0.6, "H86": -0.1, "H87": -0.1, "mean of all atoms": 0.04}, "homo_lumo_gap_eV": {"r²SCAN+rVV10": 7.91, "HSE06-D3(BJ)": 8.1}}, {"state": "the path's start", "is": "a minimum", "energy_eV": -0.17, "lengths_Å": {"Sn85–Si5": 4.11, "Sn85–H83": 3.05, "H87–H86": 2.79, "Sn85–H86": 1.71, "Sn85–H87": 1.71, "Si5–H83": 1.5}, "stiff_vibrations_per_cm": [1932, 1938, 1941, 1943, 2145, 2149, 2153], "bonded_neighbours_Å": {"Si5": "H83 1.50, Si3 2.34, Si2 2.35, Si17 2.35", "H83": "Si5 1.50", "Sn85": "H86 1.71, H87 1.71, H88 1.71, H89 1.71", "H86": "Sn85 1.71", "H87": "Sn85 1.71"}, "loewdin_charges_e": {"Si5": 0.14, "H83": -0.07, "Sn85": 0.58, "H86": -0.1, "H87": -0.11, "mean of all atoms": 0.04}, "gap_eV": {"r²SCAN+rVV10": 2.07, "HSE06-D3(BJ)": 2.5}, "dipole_e_Å": 0.0}, {"state": "saddle 1", "is": "a saddle", "energy_eV": 1.81, "lengths_Å": {"Sn85–Si5": 4.15, "Sn85–H83": 3.2, "H87–H86": 1.37, "Sn85–H86": 1.9, "Sn85–H87": 1.73, "Si5–H83": 1.49}, "angles_deg": {"H86–Sn85–Si5": 77, "H87–Sn85–Si5": 65, "H83–Si5–Sn85": 42, "H86–Sn85–H83": 59, "H87–Sn85–H83": 54, "Si5–H83–Sn85": 119, "Sn85–H86–H87": 61, "Sn85–H87–H86": 74}, "imaginary_wavenumber_per_cm": 1222, "stiff_vibrations_per_cm": [1421, 1873, 1904, 1924, 2146, 2149, 2158], "bonded_neighbours_Å": {"Si5": "H83 1.49, Si3 2.34, Si2 2.35, Si17 2.35", "H83": "Si5 1.49", "Sn85": "H88 1.71, H89 1.71, H87 1.73, H86 1.90", "H86": "Sn85 1.90", "H87": "Sn85 1.73"}, "loewdin_charges_e": {"Si5": 0.14, "H83": -0.06, "Sn85": 0.26, "H86": 0.0, "H87": 0.04, "mean of all atoms": 0.04}, "gap_eV": {"r²SCAN+rVV10": 2.06, "HSE06-D3(BJ)": 2.5}, "dipole_e_Å": -0.01}, {"state": "intermediate 1", "is": "a minimum", "energy_eV": 0.64, "lengths_Å": {"Sn85–Si5": 3.98, "Sn85–H83": 3.1, "H87–H86": 0.76, "Sn85–H86": 2.37, "Sn85–H87": 2.32, "Si5–H83": 1.5}}, {"state": "intermediate 2", "is": "a minimum", "energy_eV": 0.65, "lengths_Å": {"Sn85–Si5": 3.88, "Sn85–H83": 3.11, "H87–H86": 0.76, "Sn85–H86": 2.34, "Sn85–H87": 2.31, "Si5–H83": 1.5}}, {"state": "saddle 2", "is": "a saddle", "energy_eV": 0.73, "lengths_Å": {"Sn85–Si5": 3.62, "Sn85–H83": 2.74, "H87–H86": 0.75, "Sn85–H86": 2.8, "Sn85–H87": 2.91, "Si5–H83": 1.51}, "angles_deg": {"H86–Sn85–Si5": 82, "H87–Sn85–Si5": 69, "H83–Si5–Sn85": 44, "H86–Sn85–H83": 62, "H87–Sn85–H83": 51, "Si5–H83–Sn85": 114, "Sn85–H86–H87": 91, "Sn85–H87–H86": 74}, "imaginary_wavenumber_per_cm": 147, "stiff_vibrations_per_cm": [1701, 1707, 2077, 2151, 2161, 4309], "bonded_neighbours_Å": {"Si5": "H83 1.51, Si2 2.34, Si3 2.35, Si17 2.36", "H83": "Si5 1.51", "Sn85": "H89 1.78, H88 1.78", "H86": "H87 0.75", "H87": "H86 0.75"}, "loewdin_charges_e": {"Si5": 0.14, "H83": -0.07, "Sn85": 0.31, "H86": 0.06, "H87": 0.03, "mean of all atoms": 0.04}, "gap_eV": {"r²SCAN+rVV10": 2.06, "HSE06-D3(BJ)": 2.5}, "dipole_e_Å": -0.1}, {"state": "intermediate 3", "is": "a minimum", "energy_eV": 0.43, "lengths_Å": {"Sn85–Si5": 3.13, "Sn85–H83": 2.11, "H87–H86": 0.74, "Sn85–H86": 4.15, "Sn85–H87": 4.56, "Si5–H83": 1.54}}, {"state": "intermediate 4", "is": "a minimum", "energy_eV": 0.42, "lengths_Å": {"Sn85–Si5": 3.13, "Sn85–H83": 2.11, "H87–H86": 0.74, "Sn85–H86": 5.34, "Sn85–H87": 4.67, "Si5–H83": 1.54}}, {"state": "saddle 3", "is": "a saddle", "energy_eV": 0.91, "lengths_Å": {"Sn85–Si5": 2.6, "Sn85–H83": 1.87, "H87–H86": 0.74, "Sn85–H86": 5.13, "Sn85–H87": 4.49, "Si5–H83": 1.98}, "angles_deg": {"H86–Sn85–Si5": 115, "H87–Sn85–Si5": 110, "H83–Si5–Sn85": 46, "H86–Sn85–H83": 113, "H87–Sn85–H83": 112, "Si5–H83–Sn85": 85, "Sn85–H86–H87": 28, "Sn85–H87–H86": 148}, "imaginary_wavenumber_per_cm": 453, "stiff_vibrations_per_cm": [1474, 1844, 1871, 2147, 2151, 4405], "bonded_neighbours_Å": {"Si5": "Si3 2.35, Si2 2.35, Si17 2.37, Sn85 2.60", "H83": "Sn85 1.87", "Sn85": "H89 1.72, H88 1.72, H83 1.87, Si5 2.60", "H86": "H87 0.74", "H87": "H86 0.74"}, "loewdin_charges_e": {"Si5": 0.12, "H83": -0.08, "Sn85": 0.28, "H86": 0.04, "H87": 0.03, "mean of all atoms": 0.04}, "gap_eV": {"r²SCAN+rVV10": 1.96, "HSE06-D3(BJ)": 2.38}, "dipole_e_Å": 0.0}, {"state": "the path's end", "is": "a minimum", "energy_eV": -0.45, "lengths_Å": {"Sn85–Si5": 2.59, "Sn85–H83": 1.71, "H87–H86": 0.74, "Sn85–H86": 5.28, "Sn85–H87": 4.62, "Si5–H83": 3.5}, "stiff_vibrations_per_cm": [1895, 1903, 1925, 2145, 2146, 4406], "bonded_neighbours_Å": {"Si5": "Si2 2.34, Si3 2.35, Si17 2.35, Sn85 2.59", "H83": "Sn85 1.71", "Sn85": "H89 1.71, H83 1.71, H88 1.72, Si5 2.59", "H86": "H87 0.74", "H87": "H86 0.74"}, "loewdin_charges_e": {"Si5": -0.05, "H83": -0.09, "Sn85": 0.47, "H86": 0.04, "H87": 0.03, "mean of all atoms": 0.04}, "gap_eV": {"r²SCAN+rVV10": 2.05, "HSE06-D3(BJ)": 2.49}, "dipole_e_Å": -0.04}, {"state": "the surface after the step", "is": "a minimum", "lengths_Å": {"Sn85–Si5": 2.59, "Sn85–H83": 1.72, "Si5–H83": 3.5}, "stiff_vibrations_per_cm": [1893, 1900, 1928, 2145, 2147], "bonded_neighbours_Å": {"Si5": "Si2 2.35, Si3 2.35, Si17 2.35, Sn85 2.59", "H83": "Sn85 1.72", "Sn85": "H89 1.71, H83 1.72, H88 1.72, Si5 2.59"}, "loewdin_charges_e": {"Si5": -0.05, "H83": -0.09, "Sn85": 0.47, "mean of all atoms": 0.04}, "gap_eV": {"r²SCAN+rVV10": 2.05, "HSE06-D3(BJ)": 2.49}, "band_edges_from_the_vacuum_eV": {"r²SCAN+rVV10": {"highest_filled": -5.35, "lowest_empty": -3.3}, "HSE06-D3(BJ)": {"highest_filled": -5.59, "lowest_empty": -3.1}}, "dipole_e_Å": -0.04}, {"state": "the leaving gas", "is": "a molecule of H₂", "lengths_Å": {"H87–H86": 0.74}, "stiff_vibrations_per_cm": [4430], "bonded_neighbours_Å": {"H86": "H87 0.74", "H87": "H86 0.74"}, "loewdin_charges_e": {"H86": 0.04, "H87": 0.04, "mean of all atoms": 0.04}, "homo_lumo_gap_eV": {"r²SCAN+rVV10": 10.91, "HSE06-D3(BJ)": 11.49}}]}, "structures": {"about": "Positions in Å of the reacting groups and the atoms that hold them, with the vacuum along +z. The slab is periodic in its plane, so two bonded atoms may be printed a cell apart. The minima and saddles are r²SCAN+rVV10's.", "the path's start": "Si2 3.84 1.38 14.89; Si3 7.69 1.37 14.88; Si5 5.77 2.71 14.87; Si17 5.77 4.08 12.96; H83 5.78 3.62 16.05; Sn85 5.05 2.82 18.91; H86 5.85 4.32 18.86; H87 3.61 2.91 17.98; H88 6.06 1.61 18.25; H89 4.66 2.42 20.52", "saddle 1": "Si2 3.85 1.37 14.88; Si3 7.69 1.37 14.88; Si5 5.77 2.71 14.87; Si17 5.77 4.08 12.96; H83 5.79 3.62 16.05; Sn85 4.67 2.56 18.86; H86 5.24 4.35 18.64; H87 4.10 3.94 17.99; H88 6.21 2.09 18.31; H89 4.65 2.86 20.54", "saddle 2": "Si2 3.84 1.36 14.88; Si3 7.70 1.37 14.89; Si5 5.76 2.69 14.87; Si17 5.77 4.07 12.97; H83 5.76 3.60 16.07; Sn85 6.16 2.29 18.45; H86 4.66 4.66 18.50; H87 4.33 4.48 17.85; H88 7.71 2.91 17.83; H89 6.22 3.41 19.83", "saddle 3": "Si2 3.83 1.33 14.84; Si3 7.70 1.34 14.88; Si5 5.76 2.67 14.90; Si17 5.77 4.09 13.01; H83 6.78 4.11 15.81; Sn85 5.83 3.60 17.33; H86 1.98 6.78 18.50; H87 2.29 6.25 18.08; H88 7.30 3.15 18.11; H89 5.48 5.23 17.74", "the path's end": "Si2 3.85 1.36 14.86; Si3 7.68 1.36 14.87; Si5 5.76 2.71 14.91; Si17 5.76 4.09 13.00; H83 7.16 3.09 18.10; Sn85 5.77 3.71 17.30; H86 1.83 7.01 18.53; H87 2.21 6.53 18.11; H88 4.38 3.11 18.11; H89 5.79 5.41 17.47"}, "run_times": ["relaxations with the learned potential PET-MAD and D3(BJ) (84 atoms): 15 s on 8 vCPUs (Intel Xeon).", "search for the step's paths with the learned potential PET-MAD and D3(BJ) (89 atoms): 2,428 s on 16 vCPUs (Intel Xeon).", "r²SCAN+rVV10 relaxation in our DFT code, with the learned potential PET-MAD choosing the steps, 4 runs (84 to 89 atoms): 30 to 68 s each on 16 vCPUs (AMD EPYC).", "r²SCAN+rVV10 single point in our DFT code, with a search for lower electronic states, 13 runs (84 to 89 atoms): 48 to 136 s each on 16 vCPUs (AMD EPYC, Intel Xeon).", "r²SCAN+rVV10 relaxation of a molecule in our DFT code, with the learned potential PET-MAD choosing the steps, 2 runs (2 to 5 atoms): 16 to 17 s each on 8 vCPUs (AMD EPYC).", "r²SCAN+rVV10 single point of a molecule in our DFT code, with a search for lower electronic states, 2 runs (2 to 5 atoms): 15 to 17 s each on 8 vCPUs (AMD EPYC).", "r²SCAN+rVV10 search for saddles and their ends in our DFT code, with the learned potential PET-MAD choosing the steps (89 atoms): 2,328 s on 16 vCPUs (AMD EPYC).", "rev-vdW-DF2 single point of a molecule in our DFT code, with a search for lower electronic states, 2 runs (2 to 5 atoms): 12 to 19 s each on 8 vCPUs (AMD EPYC, Intel Xeon).", "RPBE single point of a molecule in our DFT code, with a search for lower electronic states, 2 runs (2 to 5 atoms): 5 to 8 s each on 8 vCPUs (AMD EPYC).", "HSE06-D3(BJ) single point of a molecule in our DFT code, with a search for lower electronic states, 2 runs (2 to 5 atoms): 10 to 15 s each on 8 vCPUs (AMD EPYC).", "ωB97M-V single point of a molecule in our DFT code, with a search for lower electronic states, 2 runs (2 to 5 atoms): 65 to 69 s each on 8 vCPUs (AMD EPYC, Intel Xeon).", "rev-vdW-DF2 single point in our DFT code, with a search for lower electronic states (84 atoms): 33 s on 16 vCPUs (AMD EPYC).", "RPBE single point in our DFT code, with a search for lower electronic states (84 atoms): 25 s on 16 vCPUs (AMD EPYC).", "HSE06-D3(BJ) single point in our DFT code, with a search for lower electronic states (84 atoms): 15 s on one H200.", "ωB97M-V single point in our DFT code, with a search for lower electronic states (84 atoms): 38 s on one H200.", "rev-vdW-DF2 single points on 6 structures in our DFT code, with a search for lower electronic states (89 atoms): 248 s on 16 vCPUs (AMD EPYC).", "RPBE single points on 6 structures in our DFT code, with a search for lower electronic states (89 atoms): 240 s on 16 vCPUs (AMD EPYC).", "HSE06-D3(BJ) single points on 6 structures in our DFT code, with a search for lower electronic states (89 atoms): 94 s on one H200.", "ωB97M-V single points on 6 structures in our DFT code, with a search for lower electronic states (89 atoms): 269 s on one H200.", "r²SCAN+rVV10 force constants by finite differences in our DFT code, 7 runs (84 to 89 atoms): 230 to 623 s each on 16 vCPUs (AMD EPYC).", "r²SCAN+rVV10 force constants by finite differences in our DFT code, 2 runs (2 to 5 atoms): 21 to 55 s each on 8 vCPUs (AMD EPYC).", "single points of a molecule or a capped cluster in HSE06-D3(BJ), ωB97M-V, r²SCAN+rVV10, in a triple-zeta basis, in our DFT code, 9 runs (2 to 19 atoms): 6 to 34 s each on 8 vCPUs (AMD EPYC, Intel Xeon).", "CCSD(T) of a molecule or a capped cluster in a triple-zeta basis, with MP2 in a quadruple-zeta one, in our DFT code, 3 runs (2 to 14 atoms): 9 to 33 s each on 8 vCPUs (AMD EPYC, Intel Xeon).", "CCSD(T) of a molecule or a capped cluster in a triple-zeta basis, with MP2 in a quadruple-zeta one, in our DFT code, 6 runs (17 to 19 atoms): 48 to 190 s each on 16 vCPUs (AMD EPYC, Intel Xeon)."]}